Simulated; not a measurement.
{"formula": "CdBeO2", "space_group": "I-42d", "property": "infrared spectrum", "method": {"name": "r²SCAN, from the harmonic vibrations at Γ and the Born charges", "program": "dft", "known_error": "In our tests of r²SCAN on 200 measured infrared and Raman lines of 41 crystals, half of the frequencies were within 1.6% and nine in ten within 7%, soft ones worst, but no intensity was compared with a measurement."}, "notes": ["By symmetry, the optical modes are A1 + 3B1, seen in Raman spectra alone; 3B2 + 6E, seen in both Raman and infrared spectra; and 2A2, seen in neither.", "Only a few kinds of bond are examined in naming a mode's motion, so it may also stretch others.", "The lines are at their harmonic, transverse frequencies. Stability away from Γ wasn't calculated. Intensities are areas, averaged over directions and for a mole of the formula as it's written. A relative one has the largest as 100, and is null where symmetry forbids the line. Brackets give the direction of the field that is absorbed. Only the main shares of the kinetic energy are given.", "The remaining notes are on the crystal's structure and ground state.", "The gap of an oxide of Zn, Cd, In or tetravalent Sn in r²SCAN is often half the real one."], "structure": {"cell": {"a": 4.648, "c": 7.667}, "sites": [["Cd", "4a", 0, 0, 0], ["Be", "4b", 0, 0, 0.5], ["O", "8d", 0.3496, 0.25, 0.125]], "relaxed_in": "r²SCAN", "starting_structure": "a calculated one from the Alexandria database"}, "values": {"infrared_active_lines": 9, "strongest_line_cm-1": 700, "its_intensity_km_per_mol": 1420, "total_intensity_km_per_mol": 2939, "highest_polar_longitudinal_frequency_cm-1": 857, "lines": [{"frequency_cm-1": 124, "symmetry": "E (⊥ c)", "relative_intensity": 0, "raman_active": true, "kinetic_energy": "Cd 89%"}, {"frequency_cm-1": 127, "symmetry": "B1", "relative_intensity": null, "raman_active": true, "kinetic_energy": "Cd 99%"}, {"frequency_cm-1": 156, "symmetry": "B2 (∥ c)", "relative_intensity": 13, "raman_active": true, "kinetic_energy": "O 58%, Cd 27%, Be 15%"}, {"frequency_cm-1": 280, "symmetry": "E (⊥ c)", "relative_intensity": 28, "raman_active": true, "kinetic_energy": "O 58%, Cd 26%, Be 15%"}, {"frequency_cm-1": 367, "symmetry": "E (⊥ c)", "relative_intensity": 0, "raman_active": true, "kinetic_energy": "O 90%"}, {"frequency_cm-1": 461, "symmetry": "A2", "relative_intensity": null, "raman_active": false, "kinetic_energy": "O 100%"}, {"frequency_cm-1": 503, "symmetry": "A1", "relative_intensity": null, "raman_active": true, "kinetic_energy": "O 100%"}, {"frequency_cm-1": 521, "symmetry": "B1", "relative_intensity": null, "raman_active": true, "kinetic_energy": "O 99%"}, {"frequency_cm-1": 522, "symmetry": "B2 (∥ c)", "relative_intensity": 9, "raman_active": true, "kinetic_energy": "O 86%"}, {"frequency_cm-1": 550, "symmetry": "E (⊥ c)", "relative_intensity": 9, "raman_active": true, "kinetic_energy": "O 86%"}, {"frequency_cm-1": 656, "symmetry": "E (⊥ c)", "relative_intensity": 7, "raman_active": true, "kinetic_energy": "Be 84%, O 16%", "motion": "stretches Be–O"}, {"frequency_cm-1": 662, "symmetry": "A2", "relative_intensity": null, "raman_active": false, "kinetic_energy": "O 100%", "motion": "stretches Be–O"}, {"frequency_cm-1": 672, "symmetry": "B2 (∥ c)", "relative_intensity": 42, "raman_active": true, "kinetic_energy": "Be 65%, O 35%", "motion": "stretches Be–O"}, {"frequency_cm-1": 681, "symmetry": "B1", "relative_intensity": null, "raman_active": true, "kinetic_energy": "Be 100%", "motion": "stretches Be–O"}, {"frequency_cm-1": 700, "symmetry": "E (⊥ c)", "relative_intensity": 100, "raman_active": true, "kinetic_energy": "Be 82%, O 18%", "motion": "stretches Be–O"}]}, "ground_state": {"method": "r²SCAN", "program": "dft", "energy_above_hull_meV_per_atom": 108, "magnetic_order": "none"}, "notes_on_the_results": {"notes": ["The Born charges, as means over directions and each element's atoms, are 2.32 for Cd, 1.88 for Be and −2.10 for O."]}, "run_times": {"this_property": ["r²SCAN DFPT Γ-point phonons, permittivity and Born charges with their ground state (8 atoms, 200 k-points, further k-points of its own for the field's response): 33 s on 16 vCPUs (AMD EPYC)."]}}